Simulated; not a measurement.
{"formula": "PdRhTe3", "space_group": "Cmc2_1", "property": "Bader charges", "method": {"name": "r²SCAN, with Bader's analysis of the density", "program": "our DFT code", "known_error": "In our tests on over 100 crystals, our DFT code's and VASP's mean charges of an element differed by 0.01 e in the median, and by about 0.3 e at most, in perchlorates, where our DFT code's match a calculation with all the electrons."}, "notes": ["Sites are numbered by element in the order of the structure's list, and are given only where an element's atoms differ by 0.05 e or more.", "A Bader charge is not an oxidation state: in a salt it's usually smaller, and in an alloy it also counts how the atoms share the space.", "Our own script averages the atoms' charges, and gives any maximum of the density on a bond between two like atoms of a non-metal or metalloid to those atoms.", "Electrons between the atoms, as in an electride, count as an atom's unless the density has a maximum there.", "The values leave out spin–orbit coupling."], "structure": {"cell": {"a": 4.043, "b": 21.005, "c": 5.499}, "sites": [["Pd", "4a", 0, 0.0191, 0], ["Rh", "4a", 0, 0.3255, 0.0111], ["Te", "4a", 0, 0.1302, 0.2398], ["Te", "4a", 0, 0.2121, 0.7989], ["Te", "4a", 0, 0.4443, 0.1981]], "relaxed_in": "r²SCAN", "starting_structure": "a calculated one from the Alexandria database"}, "values": {"mean_charges_e": {"Pd": -0.14, "Rh": -0.19, "Te": 0.11}, "charges_of_unlike_sites_e": {"Te1": 0.15, "Te2": 0.09, "Te3": 0.1}, "mean_basin_volumes_Å3": {"Pd": 18.2, "Rh": 18.3, "Te": 26.8}}, "ground_state": {"method": "r²SCAN", "program": "our DFT code", "energy_above_hull_meV_per_atom": 25, "magnetic_order": "none"}, "run_times": {"this_property": ["Our DFT code, r²SCAN single point with Bader charges (10 atoms, 384 k-points): 72 s on 4 vCPUs (AMD EPYC)."]}}